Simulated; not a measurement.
{"fragment": "Ru(cyclo[CCHCHCHCH])", "formula": "RuC5H4", "covered_by": "CN*, 4 in the cell, or 3.9 a nm²", "face": "Ru(0001)", "about": "Part of a network of reactions for the thermal atomic layer deposition of Ru on itself. The slab was cut from the crystal at rev-vdW-DF2's lattice (a = 2.711, c = 4.276 Å), and is 6.4 Å thick, with its lowest 50% of atoms held. In rev-vdW-DF2's tests of this slab with Cl, CO and an adatom, a finer k-mesh than the energies' moved an energy of adsorption by up to 0.01 eV (0.5%), a wider cell (where the site was the same) by 0.01 eV (0.6%), and more held layers by 0.07 eV (3.3%), where the percentages are of those energies' mean size.", "method": "Plane-wave PAW DFT in our DFT code. rev-vdW-DF2 made the structures and vibrations, from starts that learned potentials proposed, and r²SCAN+rVV10, optB88-vdW and RPBE are single points on those structures. optB88-vdW is close kin to rev-vdW-DF2, so their agreement shows little. RPBE has no dispersion, so it binds large fragments too weakly, to the slab and to each other. A star marks what is adsorbed. Energies are electronic, with no zero-point energy unless they say so. PET-MAD ran with D3 dispersion. The slab is Ru64, with its lowest 32 atoms held, in a cell of 1.02 nm² by 25 Å, with a dipole correction. Its k-mesh is 2×2 shifted for structures and 3×3 shifted for energies, which are extrapolated from a Gaussian smearing of 0.2 eV. Each energy had a search for lower electronic states. rev-vdW-DF2's also tested for a magnet, and the other methods have spin only where it found one. In a bond or a structure the slab's atoms are marked (s) and the layer's (l), and z is from the slab's highest atom under the layer alone. Atoms count as bonded within 1.22 times the sum of their covalent radii plus 0.1 Å, and hollows of different stacking aren't told apart. Wavenumbers are with the slab held still, so by the reduced mass the stretch of a bond to one of its atoms is too low, by up to about half where that atom is much the lighter. The layer is held still too, so the stretch of a heavy atom's bond to one of its light atoms can be several times too low. The layer's copies are spectators, and whatever the equation names is added to them. Every structure has that same count, which stay whole on the slab but are arranged anew, and its energy is taken against the layer alone, as its own search arranged it, which needn't be the lowest way. What is added can squeeze the spectators into the rest of a small cell, which can cost more than on a wide face at this coverage. Only a metal atom that is added, bare or in a complex, may bond to spectators, and not if one of its ligands is their like. Any other bond to one counts as another species, and so as another step. Whether such a layer would form, or last at a process's temperature, isn't tested here.", "the_layer_alone_in_rev-vdW-DF2": {"copies_by_their_bonds": {"C to 3 Ru; N to 2 Ru": 4}}, "known_errors": ["Against 9 binding energies of H, O and small molecules on Ru, Rh and Ir, derived from measurements, the mean absolute error was 0.33 eV (29% of the mean size) in rev-vdW-DF2, 0.49 (43%) in r²SCAN+rVV10, 0.33 (29%) in optB88-vdW and 0.29 (25%) in RPBE. In rev-vdW-DF2, all of them were too strong. RPBE's error is mostly that of NH₃ and two alkanes, which it binds too weakly or not at all. In rev-vdW-DF2, 7 differences between them of over 0.2 eV (0.61 on average) were 25% off, and 100% had the right sign. So rev-vdW-DF2 missed our pass mark (0.2 eV and 25%, with differences under 50% off and 85% right in sign). Trends between faces are barely tested. No measured case had a halogen, a precursor or a large ligand, or was on Mo or a compound.", "In all 26 whole reactions that were checked against tabulated enthalpies (of metal halides, carbonyls and RuO₄), all four methods put the way from the gaseous precursor to the film too far uphill, by a mean 1.6 to 1.9 eV a molecule (47% to 57% of the mean size). Their spread doesn't show this error, and how it's shared among the steps is unknown.", "That check is of clean faces. Among spectators only two values were checked, water's binding among O on Ru and CO's barrier to burning among O on Rh (with 0.44 of a layer, against the measured 0.5), and the mean absolute error was 0.18 eV (20% of the mean size) in rev-vdW-DF2, 0.33 (37%) in r²SCAN+rVV10, 0.18 (21%) in optB88-vdW and 0.27 (30%) in RPBE. These are too few for a pass.", "A lower arrangement may exist. A fragment that is no step's reactant has seldom had such a start.", "Of 161 random states and tops on covered faces, a search twice as long from another seed found one lower by over 0.1 eV for 29 (18%), by 1.12 eV at most, and only a higher one for 25. It found one for 1 of the 2 that had none.", "In 14 random cases with no spin in the narrower cells, VASP's r²SCAN+rVV10 gave the saddles' heights over their two ends within 0.008 eV of this program's on average (1.0% of their mean size), and 0.04 eV at worst."], "search": "The learned potential PET-MAD relaxed 56 starts, and then 32 changes to the lowest. Some were set aside, as it bonded to a spectator (1 start). Another learned potential relaxed the lowest again. DFT relaxed 5 of the proposed structures.", "reaction": "Ru(solid) + 5 CH4(g) → Ru(cyclo[CCHCHCHCH])* + 8 H2(g)", "its_energy_eV": {"covered": {"rev-vdW-DF2": 5.24, "r²SCAN+rVV10": 5.84, "optB88-vdW": 5.21, "RPBE": 6.92, "range": "1.71 eV, 29% of their mean size (0.63 eV without RPBE)", "signs": "agree"}, "clean": {"rev-vdW-DF2": 5.39, "r²SCAN+rVV10": 5.91, "optB88-vdW": 5.46, "RPBE": 7.2}}, "rise_from_the_clean_face_eV": {"rev-vdW-DF2": -0.15, "r²SCAN+rVV10": -0.07, "optB88-vdW": -0.25, "RPBE": -0.28, "range": "0.21 eV, 112% of their mean size (0.18 eV without RPBE)", "signs": "agree"}, "in_rev-vdW-DF2": {"bonded": "Ru to 3 Ru; C to 1 Ru; Ru to a spectator's N (×2)", "bonded_on_the_clean_face": "Ru to 3 Ru; C to 1 Ru (×5)", "bonds_to_the_slab_Å": {"Ru1–Ru(s)": [2.64, 2.78, 3.0], "C2–Ru(s)": [2.1]}, "own_bonds_Å": {"Ru1–C2": 2.3, "Ru1–C3": 2.19, "C2–C3": 1.45, "Ru1–C5": 2.18, "C3–C5": 1.44, "Ru1–C7": 2.18, "C5–C7": 1.43, "Ru1–C9": 2.25, "C2–C9": 1.46, "C7–C9": 1.43}, "bader_charge_e": 0.41, "bader_charges_e": {"Ru1": 0.75, "C2": -0.24, "C3": -0.11, "C5": -0.09, "C7": -0.09, "C9": -0.13}, "work_function_eV": {"the_layer_alone": 6.03, "with_it": 4.82}, "wavenumbers_cm-1": "99 141 148 168 171 222 348 364 374 549 570 781 802 805 817 864 881 996 1011 1044 1090 1141 1261 1308 1352 1385 3088 3133 3150 3158", "to_the_nearest_spectators_Å": ["Ru1–N(l) 2.05", "Ru1–N(l) 2.12", "H10–C(l) 2.26"], "structure_Å": "Ru1 0.00 0.00 2.26; C2 0.49 -2.23 1.97; C3 -0.66 -2.01 2.84; H4 -1.67 -2.37 2.64; C5 -0.27 -1.28 4.01; H6 -0.93 -1.00 4.83; C7 1.11 -0.97 3.88; H8 1.72 -0.39 4.58; C9 1.59 -1.55 2.66; H10 2.63 -1.56 2.37; Ru(s) -0.88 -0.81 -0.09; Ru(s) 1.78 -0.74 -0.04; Ru(s) 0.45 1.54 -0.01; Ru(s) 0.48 -3.08 0.05; N(l) 0.66 1.94 2.18; N(l) -1.97 0.80 2.23; C(l) 4.60 -2.12 1.41"}, "notes": ["Ru(cyclo[CCHCHCHCH])* is bound differently on the clean face (Ru to 3 Ru; C to 1 Ru (×5)), so the two faces' values are of unlike states."], "doubts": ["Some of these results are doubtful; see the notes after them."], "notes_on_the_results": {"doubts": ["Ru(cyclo[CCHCHCHCH])* on the clean face has a ring that lies on the slab, and holds its Ru by only one carbon, so it's well on the way to splitting."]}, "run_times": ["a search for a fragment's layers with the learned potential PET-MAD (92 atoms): 2,597 s on 16 vCPUs (AMD EPYC).", "anneals by molecular dynamics, and relaxations with a learned potential, and not DFT (72 atoms): 76 s on one shared H100.", "relaxations with a learned potential, and not DFT, 2 runs (72 to 82 atoms): 1 to 2 s each on one shared H100.", "rev-vdW-DF2 relaxation of a slab in our DFT code, 9 runs (72 to 82 atoms): 41 to 682 s each on 16 vCPUs (AMD EPYC, Intel Xeon).", "rev-vdW-DF2 single point on a slab in our DFT code, with a search for lower electronic states, 4 runs (72 to 82 atoms): 31 to 484 s each on 16 vCPUs (AMD EPYC, Intel Xeon).", "a search for a fragment's poses with the learned potential PET-MAD (74 atoms): 343 s on 16 vCPUs (AMD EPYC).", "a search for a fragment's poses among spectators with the learned potential PET-MAD (82 atoms): 347 s on 16 vCPUs (AMD EPYC).", "r²SCAN+rVV10 single point on a slab in our DFT code, with a search for lower electronic states, 2 runs (72 to 82 atoms): 230 to 513 s each on 16 vCPUs (Intel Xeon).", "optB88-vdW single point on a slab in our DFT code, with a search for lower electronic states, 2 runs (72 to 82 atoms): 112 to 176 s each on 16 vCPUs (Intel Xeon).", "RPBE single point on a slab in our DFT code, with a search for lower electronic states, 2 runs (72 to 82 atoms): 70 to 230 s each on 16 vCPUs (AMD EPYC, Intel Xeon).", "rev-vdW-DF2 force constants of an adsorbate by finite differences in our DFT code, 2 runs (82 atoms): 475 to 648 s each on 16 vCPUs (AMD EPYC, Intel Xeon)."]}